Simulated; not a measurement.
{"formula": "Cr4Rh2Ir3", "space_group": "C2/m", "property": "relaxed structure and formation energy", "method": {"name": "r²SCAN", "program": "dft", "known_error": "On magnetic metals in our tests, it missed measured formation enthalpies by 0.08 eV per atom and volumes by 2% on average. Its competing phases and elements may have used any of our builds. Put on one zero, their energies agreed within 0.13 meV per atom in nine of ten, but about one magnetic run in fifty ended in another state."}, "notes": ["A learned potential took the relaxation's first steps, and DFT finished it. No distortion of lower symmetry was looked for, except any that an order of spins or orbitals brings, so the crystal may be unstable against one.", "The values with spin–orbit coupling rest on a further run, with no atom moved and the spins started along c. All the others leave it out.", "The hull is built from a list of measured and predicted phases of these elements, in the same method. Most of those were relaxed by a learned potential and then loosely by DFT, which in a few left the potential's cell as it was.", "In our tests the cohesive energies of 22 transition metals missed by 0.4 eV per atom on average, and a compound carries its elements' errors in proportion.", "The states at the Fermi level are averaged over about 0.1 eV.", "A label such as Cr1 counts that element's sites, in the structure's order.", "The formation energy is relative to antiferromagnetic bcc Cr, fcc Rh and fcc Ir.", "Our list of phases has no other structure of this formula, so none was compared.", "r²SCAN puts the magnetic metals Cr, Fe and Co too low in energy beside many of their compounds, so one that has been made can seem unstable, most of all where that element is among its competing phases. In our tests, the formation energies of CoSb, Co₂P, Zr₂Co, HfCo₂, FeGe, FeSi and Cr₃Si lay about 0.1 to 0.2 eV per atom above measured ones, but those of Pt's alloys with Cr or Fe (CrPt₃, FePt, FePt₃ and Fe₃Pt) lay about as far below.", "r²SCAN can give a metal moments that are too large, or that the real one lacks, and can choose the wrong order.", "r²SCAN's large moments on Cr made several metals' volumes over 5% too large in our tests."], "values": {"formation_energy_eV_per_atom": -0.18, "energy_above_hull_meV_per_atom": 38, "cohesive_energy_eV_per_atom": 5.31, "band_gap_eV": 0.0, "states_at_fermi_level_per_eV_per_atom": 0.86, "unenhanced_sommerfeld_coefficient_mJ_per_K2_per_mol_of_atoms": 2.02, "density_g_per_cm3": 13.38, "volume_Å3_per_atom": 13.66, "magnetic_order": "antiferromagnetic", "kind_of_order_is_decided_in_this_method": true, "net_moment_μB_per_formula_unit": 0.0, "formation_energy_with_spin_orbit_eV_per_atom": -0.184, "band_gap_with_spin_orbit_eV": 0.0, "states_at_fermi_level_with_spin_orbit_per_eV_per_atom": 0.86, "dimensions_of_bonding": 3, "is_polar": false, "nearest_neighbours_Å": {"Ir–Ir": 2.61, "Cr–Ir": 2.64, "Cr–Rh": 2.65}, "neighbours": {"Cr1": "6 Ir at 2.64 to 2.71 Å, 3 Rh (2 at 2.65 and 1 at 2.70 Å) and 3 Cr (2 at 2.71 and 1 at 2.76 Å) [cuboctahedron]", "Cr2": "4 Rh (1 at 2.66, 2 at 2.67 and 1 at 2.69 Å), 4 Ir (2 at 2.66, 1 at 2.68 and 1 at 2.70 Å) and 4 Cr (2 at 2.69 and 2 at 2.71 Å) [cuboctahedron]", "Rh": "7 Cr at 2.65 to 2.70 Å and 5 Ir (1 at 2.68, 2 at 2.70 and 2 at 2.71 Å) [cuboctahedron]", "Ir1": "8 Cr (2 at 2.64, 4 at 2.66 and 2 at 2.68 Å) and 4 Rh at 2.71 Å [cuboctahedron]", "Ir2": "3 Ir (1 at 2.61 and 2 at 2.71 Å), 6 Cr at 2.65 to 2.71 Å and 3 Rh (1 at 2.68 and 2 at 2.70 Å) [cuboctahedron]"}, "shortest_distances_of_other_pairs_Å": {"Rh–Rh": 3.81}, "lowest_mixture_of_other_formulas": [{"formula": "CrIr", "space_group": "Pmma", "share_of_atoms": 0.667, "formation_energy_eV_per_atom": -0.249, "structure_is_by_analogy": true}, {"formula": "CrRh3", "space_group": "Pm-3m", "share_of_atoms": 0.222, "formation_energy_eV_per_atom": -0.155, "structure_is_from": "the Materials Project"}, {"formula": "CrRh", "space_group": "P4/mmm", "share_of_atoms": 0.111, "formation_energy_eV_per_atom": -0.15, "structure_is_by_analogy": true}], "energy_above_that_mixture_meV_per_atom": 38}, "structure": {"cell": {"a": 8.408, "b": 3.813, "c": 8.042, "beta": 107.57}, "sites": [["Cr", "4i", 0.0068, 0, 0.3307], ["Cr", "4i", 0.3348, 0, 0.109], ["Rh", "4i", 0.3295, 0, 0.7769], ["Ir", "2a", 0, 0, 0], ["Ir", "4i", 0.3372, 0, 0.4458]], "relaxed_in": "r²SCAN", "before_relaxation": {"source": "a calculated one from the Alexandria database", "space_group": "C2/m", "cell": {"a": 8.345, "b": 3.775, "c": 7.928, "beta": 107.16}, "sites": [["Cr", "4i", 0.0035, 0, 0.3374], ["Cr", "4i", 0.3301, 0, 0.1053], ["Rh", "4i", 0.3328, 0, 0.7827], ["Ir", "2a", 0, 0, 0], ["Ir", "4i", 0.3374, 0, 0.4368]]}}, "run_times": {"relaxation_and_ground_state": ["The learned potential PET-OMat, first guess at the structure, which DFT may not use (9 atoms): 7 s on 4 vCPUs (AMD EPYC).", "r²SCAN single point, 3 runs (9 atoms): from 14 s (288 k-points, light settings) to 36 s (72 k-points, spin-polarised) on 4 vCPUs (Intel Xeon), summing to 64 s.", "r²SCAN single point, 39 runs (spin-polarised): from 6 s (9 atoms, 288 k-points, light settings) to 46 s (18 atoms, 392 k-points) on 16 vCPUs, summing to 9.3 min.", "r²SCAN relaxation, 6 runs (spin-polarised): from 17 s (9 atoms, 300 k-points, 7 steps) to 51 s (9 atoms, 768 k-points, 4 steps) on 16 vCPUs, summing to 2.7 min.", "r²SCAN single point, 3 runs (9 atoms, spin-polarised, light settings): from 14 s to 33 s (both of those: 288 k-points) on 16 vCPUs, summing to 62 s.", "r²SCAN single point with band energies (18 atoms, 392 k-points, bands at 282 k-points, spin-polarised): 72 s on 16 vCPUs (AMD EPYC).", "r²SCAN single point with density of states (18 atoms, 96 k-points, 768-point k-mesh for the density of states, spin-polarised): 31 s on 16 vCPUs (AMD EPYC).", "r²SCAN+SOC single point with density of states (18 atoms, 96 k-points, 768-point k-mesh for the density of states): 2.0 min on 16 vCPUs (AMD EPYC).", "Together these used 4.5 vCPU-hours."]}}